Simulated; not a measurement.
{"material": "amorphous Mg₂Sc₂O₅ on monolayer WS₂", "family": "amorphous insulators on monolayer channels", "design": {"channel": "WS2", "host": "Mg", "guest": "Sc", "share": 0.5, "nitrogen": 0}, "what": "one cell of amorphous Mg₂Sc₂O₅", "formula": "Mg26Sc26O65", "method": "Quenched from the melt with the learned potential PET-MAD, which also gave the vibrations, and relaxed with its cell in r²SCAN (our DFT code). The gap with vibrations is from one snapshot, so its difference from the gap at rest is noisy. A gap is at Γ. It passes over one filled level for every 20 anions, and up to as many empty ones that are spread over fewer than ten atoms. The optical permittivity is from r²SCAN in VASP.", "check_against_measurements": {"summary": "This method failed its check, against 20 barriers for holes by photoemission on MoS₂ and WS₂ of one or more layers. A change of insulator was 1.31 eV off (root mean square), where 0.5 was allowed and predicting no change gives 1.28. The values were 1.0 eV off, and the worst, one each of TiO₂ and ZnO, 2.5 eV. Three changes of channel on silica were 0.95 eV off, against 0.57. Six conduction edges by internal photoemission were from 0.4 eV too low to 1.4 eV too high. These figures are from before hydrogen was tethered to the anions in the melt. The channel's gap, which the barrier for electrons subtracts, is unchecked, as are the density, the permittivity and the bonds.", "properties": {}}, "caveats": ["By our own rule, a cell is partly crystallised if its cations' strongest Bragg peak is over half a perfect crystal's. Glassy ones have 0.15 to 0.4 of it, and some lie between.", "The hybrid's gaps of these glasses can miss those of real films by about 2 eV either way. Silica's is 9.9 eV against a measured 8.9 (Afanas'ev and Stesmans, 2000)."], "quench_ps": 14.1, "partly_crystallised": false, "density_g_cm3": 3.241, "optical_permittivity_zz": 3.477, "gap_ev": {"r2scan": 4.0, "hse06": 5.003, "dielectric_dependent_pbe0": 6.083, "dielectric_dependent_pbe0_with_vibrations": 5.658}, "cations": {"Mg": {"anions_around": 4.577, "median_bond_angstrom": 2.023}, "Sc": {"anions_around": 5.538, "median_bond_angstrom": 2.083}}, "largest_force_left_ev_angstrom": 0.046, "structure_from_learned_potential": {"lattice_angstrom": [[11.34, 0.0, 0.0], [0.0, 11.34, 0.0], [0.0, 0.0, 11.34]], "sites_fractional": [["O", 0.1526, 0.8551, 0.2339], ["O", 0.4753, 0.0165, 0.6816], ["O", 0.3123, 0.6136, 0.0517], ["O", 0.0009, 0.5103, 0.9777], ["O", 0.9255, 0.3531, 0.3686], ["O", 0.5453, 0.7085, 0.1687], ["O", 0.3811, 0.5171, 0.306], ["Sc", 0.9313, 0.2907, 0.5361], ["Sc", 0.868, 0.3932, 0.022], ["Sc", 0.539, 0.8613, 0.2937], ["O", 0.2487, 0.1827, 0.6973], ["O", 0.3084, 0.3876, 0.9016], ["O", 0.8819, 0.6388, 0.2781], ["O", 0.7535, 0.4588, 0.1406], ["Mg", 0.9474, 0.5168, 0.7985], ["O", 0.0915, 0.0873, 0.0571], ["Sc", 0.1942, 0.6961, 0.7821], ["Mg", 0.3302, 0.3543, 0.2584], ["Sc", 0.7218, 0.7313, 0.8837], ["Sc", 0.0912, 0.5646, 0.5763], ["O", 0.1569, 0.9858, 0.791], ["Sc", 0.9018, 0.7427, 0.6542], ["Sc", 0.3305, 0.0284, 0.7865], ["Mg", 0.4412, 0.576, 0.1589], ["Sc", 0.0386, 0.7141, 0.2897], ["Sc", 0.2842, 0.9479, 0.3158], ["Mg", 0.2842, 0.6326, 0.3747], ["O", 0.0901, 0.384, 0.5545], ["O", 0.9509, 0.9248, 0.6241], ["Mg", 0.5304, 0.464, 0.3916], ["Mg", 0.4975, 0.311, 0.625], ["Mg", 0.1474, 0.8991, 0.634], ["Sc", 0.9688, 0.6889, 0.0073], ["O", 0.9559, 0.8608, 0.3714], ["Sc", 0.7811, 0.8812, 0.111], ["Sc", 0.3774, 0.804, 0.5389], ["Mg", 0.6835, 0.1137, 0.094], ["O", 0.338, 0.3864, 0.6211], ["O", 0.0829, 0.7352, 0.6419], ["O", 0.0244, 0.0947, 0.312], ["Sc", 0.451, 0.2879, 0.9352], ["O", 0.8424, 0.0483, 0.1449], ["Mg", 0.71, 0.6404, 0.1949], ["O", 0.768, 0.711, 0.5365], ["O", 0.5497, 0.6884, 0.9091], ["Mg", 0.2079, 0.2491, 0.5346], ["O", 0.6964, 0.2119, 0.2424], ["O", 0.7193, 0.8538, 0.7299], ["O", 0.2058, 0.2885, 0.3609], ["Sc", 0.7306, 0.2839, 0.8066], ["Mg", 0.4181, 0.5454, 0.9305], ["Mg", 0.8309, 0.4753, 0.2963], ["Mg", 0.9262, 0.1409, 0.0118], ["O", 0.2921, 0.6391, 0.5437], ["O", 0.042, 0.1514, 0.5718], ["O", 0.9597, 0.8602, 0.068], ["O", 0.5029, 0.7123, 0.6384], ["Sc", 0.0735, 0.1343, 0.7494], ["O", 0.5508, 0.1885, 0.5098], ["O", 0.6907, 0.8957, 0.9506], ["Mg", 0.73, 0.5342, 0.5413], ["Mg", 0.8444, 0.9844, 0.7474], ["O", 0.4541, 0.9173, 0.8857], ["O", 0.5833, 0.9672, 0.1334], ["O", 0.2984, 0.8309, 0.7083], ["O", 0.4996, 0.4415, 0.0454], ["Mg", 0.4661, 0.0364, 0.5104], ["Mg", 0.0638, 0.9469, 0.9378], ["Sc", 0.1323, 0.1989, 0.2111], ["O", 0.7866, 0.3118, 0.629], ["O", 0.5529, 0.2979, 0.7931], ["O", 0.2644, 0.9527, 0.4974], ["O", 0.7705, 0.2311, 0.9794], ["Sc", 0.6034, 0.9813, 0.7974], ["O", 0.3667, 0.7862, 0.3529], ["Mg", 0.7084, 0.1654, 0.5712], ["O", 0.719, 0.1024, 0.7347], ["Sc", 0.8672, 0.191, 0.2733], ["O", 0.0978, 0.6455, 0.1381], ["O", 0.342, 0.1364, 0.9418], ["Sc", 0.4138, 0.5518, 0.6331], ["O", 0.7143, 0.8218, 0.2669], ["O", 0.7876, 0.7029, 0.0458], ["O", 0.9158, 0.5572, 0.6162], ["Sc", 0.4104, 0.0593, 0.1019], ["O", 0.2781, 0.1005, 0.2077], ["Sc", 0.9634, 0.016, 0.4663], ["O", 0.21, 0.3408, 0.1232], ["O", 0.6854, 0.5303, 0.3649], ["Mg", 0.5543, 0.1765, 0.3366], ["O", 0.9452, 0.0549, 0.8603], ["Mg", 0.018, 0.9675, 0.1919], ["O", 0.9565, 0.2739, 0.1367], ["O", 0.8324, 0.1339, 0.455], ["O", 0.5316, 0.1981, 0.0682], ["O", 0.1148, 0.5847, 0.3891], ["O", 0.1346, 0.7744, 0.9332], ["O", 0.56, 0.4683, 0.5649], ["Mg", 0.8155, 0.7609, 0.3831], ["Mg", 0.4403, 0.763, 0.7907], ["Sc", 0.6099, 0.3461, 0.1495], ["Mg", 0.0904, 0.413, 0.3767], ["O", 0.3643, 0.8831, 0.1141], ["Mg", 0.6367, 0.7987, 0.5878], ["O", 0.5432, 0.8819, 0.477], ["O", 0.1235, 0.5293, 0.7526], ["Sc", 0.52, 0.8271, 0.0316], ["O", 0.458, 0.0289, 0.3261], ["O", 0.3507, 0.6101, 0.791], ["Sc", 0.2264, 0.7659, 0.0882], ["Sc", 0.2156, 0.3708, 0.7558], ["Mg", 0.1943, 0.2304, 0.9786], ["O", 0.8093, 0.4305, 0.8559], ["O", 0.8949, 0.6939, 0.8279], ["Mg", 0.1653, 0.4983, 0.0535], ["O", 0.4986, 0.3284, 0.2861], ["O", 0.0864, 0.2772, 0.8489]]}, "structure_after_r2scan": {"lattice_angstrom": [[11.424, -0.242, 0.03], [-0.242, 11.187, 0.059], [0.03, 0.059, 11.393]], "sites_fractional": [["O", 0.1528, 0.8577, 0.2348], ["O", 0.4766, 0.0284, 0.6844], ["O", 0.3087, 0.6154, 0.0531], ["O", 0.0003, 0.5115, 0.9753], ["O", 0.9258, 0.3541, 0.3667], ["O", 0.545, 0.7098, 0.1693], ["O", 0.3811, 0.5151, 0.3086], ["Sc", 0.9295, 0.2918, 0.534], ["Sc", 0.8663, 0.3893, 0.0184], ["Sc", 0.5421, 0.8629, 0.2943], ["O", 0.2467, 0.1805, 0.6981], ["O", 0.3133, 0.3826, 0.8985], ["O", 0.8801, 0.6391, 0.2735], ["O", 0.7554, 0.457, 0.1354], ["Mg", 0.9487, 0.5217, 0.7979], ["O", 0.0932, 0.0876, 0.0592], ["Sc", 0.1943, 0.6979, 0.7847], ["Mg", 0.3303, 0.3501, 0.2584], ["Sc", 0.7183, 0.734, 0.8833], ["Sc", 0.094, 0.5671, 0.5762], ["O", 0.1581, 0.9804, 0.7927], ["Sc", 0.9053, 0.7403, 0.6516], ["Sc", 0.3323, 0.0277, 0.7898], ["Mg", 0.4362, 0.5761, 0.1591], ["Sc", 0.0379, 0.7146, 0.2923], ["Sc", 0.2884, 0.9486, 0.3162], ["Mg", 0.2861, 0.6298, 0.3756], ["O", 0.0892, 0.3854, 0.5531], ["O", 0.949, 0.9247, 0.6269], ["Mg", 0.5272, 0.4614, 0.3932], ["Mg", 0.4928, 0.3071, 0.6268], ["Mg", 0.1558, 0.9019, 0.6327], ["Sc", 0.9628, 0.6874, 0.0105], ["O", 0.9581, 0.8558, 0.3802], ["Sc", 0.7795, 0.8805, 0.1113], ["Sc", 0.3803, 0.8034, 0.5398], ["Mg", 0.6874, 0.1162, 0.0904], ["O", 0.3348, 0.3824, 0.6194], ["O", 0.087, 0.7383, 0.6438], ["O", 0.02, 0.0951, 0.3123], ["Sc", 0.4547, 0.2886, 0.9348], ["O", 0.8424, 0.0495, 0.1437], ["Mg", 0.7073, 0.6382, 0.1946], ["O", 0.7662, 0.7045, 0.5396], ["O", 0.5461, 0.6881, 0.9095], ["Mg", 0.2065, 0.2543, 0.5359], ["O", 0.6985, 0.2156, 0.2393], ["O", 0.7096, 0.8557, 0.7309], ["O", 0.2025, 0.2892, 0.3616], ["Sc", 0.7313, 0.2847, 0.8006], ["Mg", 0.4111, 0.5446, 0.9324], ["Mg", 0.8296, 0.4717, 0.292], ["Mg", 0.9313, 0.1403, 0.0089], ["O", 0.2919, 0.6363, 0.5448], ["O", 0.0387, 0.1524, 0.5723], ["O", 0.959, 0.8584, 0.0728], ["O", 0.5012, 0.7141, 0.6378], ["Sc", 0.0755, 0.1281, 0.7487], ["O", 0.5497, 0.1922, 0.5075], ["O", 0.6908, 0.8986, 0.951], ["Mg", 0.7305, 0.5196, 0.5426], ["Mg", 0.8432, 0.9822, 0.7488], ["O", 0.456, 0.9174, 0.885], ["O", 0.586, 0.9668, 0.1342], ["O", 0.3035, 0.834, 0.7084], ["O", 0.4948, 0.4431, 0.0494], ["Mg", 0.4601, 0.0384, 0.5118], ["Mg", 0.0632, 0.9445, 0.9402], ["Sc", 0.1327, 0.1988, 0.2102], ["O", 0.78, 0.3247, 0.6171], ["O", 0.5546, 0.2938, 0.7918], ["O", 0.2769, 0.9575, 0.4985], ["O", 0.7775, 0.2256, 0.9697], ["Sc", 0.6033, 0.986, 0.796], ["O", 0.3681, 0.787, 0.3538], ["Mg", 0.7045, 0.168, 0.5679], ["O", 0.7267, 0.106, 0.7297], ["Sc", 0.8674, 0.1897, 0.271], ["O", 0.0934, 0.6437, 0.141], ["O", 0.3443, 0.1345, 0.9459], ["Sc", 0.4128, 0.5507, 0.6341], ["O", 0.7158, 0.8215, 0.2709], ["O", 0.7828, 0.7024, 0.0445], ["O", 0.9207, 0.5577, 0.6154], ["Sc", 0.4133, 0.0617, 0.1069], ["O", 0.2807, 0.1059, 0.2102], ["Sc", 0.9585, 0.0166, 0.4689], ["O", 0.2114, 0.3436, 0.1227], ["O", 0.685, 0.5229, 0.3609], ["Mg", 0.5596, 0.1771, 0.3371], ["O", 0.9477, 0.0478, 0.8621], ["Mg", 0.0192, 0.9671, 0.1933], ["O", 0.9579, 0.2764, 0.1347], ["O", 0.8292, 0.1325, 0.4556], ["O", 0.5385, 0.2002, 0.0643], ["O", 0.1159, 0.5874, 0.3896], ["O", 0.1325, 0.7729, 0.936], ["O", 0.5558, 0.4688, 0.5656], ["Mg", 0.8144, 0.7535, 0.3841], ["Mg", 0.4422, 0.7629, 0.7902], ["Sc", 0.6065, 0.3496, 0.1515], ["Mg", 0.0913, 0.4136, 0.3758], ["O", 0.3646, 0.8842, 0.1139], ["Mg", 0.6393, 0.7978, 0.5847], ["O", 0.546, 0.8877, 0.4783], ["O", 0.1228, 0.5285, 0.7525], ["Sc", 0.519, 0.8284, 0.0318], ["O", 0.4605, 0.0296, 0.3198], ["O", 0.3466, 0.6085, 0.7912], ["Sc", 0.2229, 0.7665, 0.0897], ["Sc", 0.2148, 0.3719, 0.7578], ["Mg", 0.2004, 0.2305, 0.9783], ["O", 0.8104, 0.4321, 0.8527], ["O", 0.8916, 0.6981, 0.827], ["Mg", 0.1574, 0.4995, 0.0588], ["O", 0.4958, 0.3244, 0.2865], ["O", 0.0894, 0.2714, 0.8509]]}, "run_times": ["r²SCAN and HSE06 on the channel in our DFT code, 2 runs (3 to 12 atoms): 22 to 28 s each on 16 vCPUs (AMD EPYC, Intel Xeon).", "melt, quench and vibrations of the glass with PET-MAD, 6 runs (117 atoms): 1,901 to 2,045 s each on 4 vCPUs (AMD EPYC).", "r²SCAN relaxation of the glass in our DFT code, 6 runs (117 atoms): 92 to 457 s each on 16 vCPUs (AMD EPYC, Intel Xeon).", "levels of the glass in our DFT code, once with HSE06 and twice with dielectric-dependent PBE0, 6 runs (117 atoms): 309 to 605 s each on 16 vCPUs (AMD EPYC, Intel Xeon).", "melt and quench of the film with PET-MAD, 16 runs (138 atoms): 1,009 to 2,768 s each on 4 vCPUs (AMD EPYC, Intel Xeon).", "relaxation of the sheet on the film with PET-MAD and D3, 16 runs (174 atoms): 418 to 771 s each on 4 vCPUs (AMD EPYC).", "r²SCAN+rVV10 relaxation of the stack in our DFT code, 16 runs (174 atoms): 67 to 212 s each on 16 vCPUs (AMD EPYC, Intel Xeon)."]}